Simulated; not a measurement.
{"step": "Si3H8* → SiH3SiH2SiH2* + H*", "covered_by": "iPr-dad*, 1 in the cell, or 0.7 a nm²", "abbreviations": {"iPr-dad": "1,4-diisopropyl-1,4-diazabutadiene, C8H16N2"}, "face": "CoSi₂(111)", "about": "Part of a network of reactions for the thermal atomic layer deposition of CoSi2 on itself. The slab was cut from the crystal at rev-vdW-DF2's lattice (a = 5.349 Å), and is 10.7 Å thick, with its lowest 50% of atoms held and Si outermost. In rev-vdW-DF2 it had the lowest surface energy of 18 endings of 9 low-index faces that aren't polar, each in its smallest cell, at chemical potentials midway between those of the film's equilibria with its two neighbouring solids. In rev-vdW-DF2's tests of this slab with Cl, CO and an adatom, a finer k-mesh than the energies' moved an energy of adsorption by up to 0.02 eV (1.6%), a wider cell (where the site was the same) by 0.01 eV (1.2%), and more held layers by 0.09 eV (7.5%), where the percentages are of those energies' mean size.", "method": "Plane-wave PAW DFT in our DFT code. rev-vdW-DF2 made the structures and vibrations, from starts that learned potentials proposed, and r²SCAN+rVV10, optB88-vdW and RPBE are single points on those structures. optB88-vdW is close kin to rev-vdW-DF2, so their agreement shows little. RPBE has no dispersion, so it binds large fragments too weakly, to the slab and to each other. A star marks what is adsorbed. Energies are electronic, with no zero-point energy unless they say so. PET-MAD ran with D3 dispersion. The slab is Co48Si96, with its lowest 72 atoms held, in a cell of 1.49 nm² by 30 Å, with a dipole correction. Its k-mesh is 2×2 shifted for structures and 3×3 shifted for energies, which are extrapolated from a Gaussian smearing of 0.2 eV. Each energy had a search for lower electronic states. rev-vdW-DF2's also tested for a magnet, and the other methods have spin only where it found one. In a bond or a structure the slab's atoms are marked (s) and the layer's (l), and z is from the slab's highest atom under the layer alone. Atoms count as bonded within 1.22 times the sum of their covalent radii plus 0.1 Å, and hollows of different stacking aren't told apart. Wavenumbers are with the slab held still, so by the reduced mass the stretch of a bond to one of its atoms is too low, by up to about half where that atom is much the lighter. The layer is held still too, so the stretch of a heavy atom's bond to one of its light atoms can be several times too low. The layer's copies are spectators, and whatever the equation names is added to them. Every structure has that same count, which stay whole on the slab but are arranged anew, and its energy is taken against the layer alone, as its own search arranged it, which needn't be the lowest way. What is added can squeeze the spectators into the rest of a small cell, which can cost more than on a wide face at this coverage. Only a metal atom that is added, bare or in a complex, may bond to spectators, and not if one of its ligands is their like. Any other bond to one counts as another species, and so as another step. Whether such a layer would form, or last at a process's temperature, isn't tested here. Each reactant and product is at its lowest found, in a cell of its own with the whole layer. But Si3H8* was sought by landing the free molecule, so a lower form may lie behind a barrier. A path may pass through such a form, and the values still count from the given one.", "the_layer_alone_in_rev-vdW-DF2": {"copies_by_their_bonds": {"N to 1 Co and 1 Si (×2)": 1}}, "search": "The learned potential PET-MAD began 18 scans and 40 guesses with the bonds half made, tried tops in 112 further arrangements of the spectators, and refined the lowest. DFT tried 3 of its lowest paths, and a lower one may exist. Moves between sites, of the spectators too, are taken to be faster than the step.", "known_errors": ["Against 15 barriers of small molecules on Ru, Rh, Ir and NiAl, derived from measurements (three are those of functionals that match molecular beams, one of them RPBE), the mean absolute error was 0.41 eV (46% of the mean size) in rev-vdW-DF2, 0.50 (55%) in r²SCAN+rVV10, 0.35 (39%) in optB88-vdW and 0.16 (18%) in RPBE. On average rev-vdW-DF2 put the 7 from the gas 0.56 eV (77%) too low, the 5 splittings on the surface 0.29 eV (31%) too low and the 3 recombinations 0.28 eV (22%) too high. In rev-vdW-DF2, 29 differences between them of over 0.2 eV (0.87 on average) were 58% off, and 86% had the right sign. So rev-vdW-DF2 missed our pass mark (0.2 eV and 25%, with differences under 50% off and 85% right in sign). RPBE met it. Trends between faces are barely tested. No measured case had a halogen, a precursor or a large ligand, or was on Mo or a silicide.", "That check is of clean faces. Among spectators only two values were checked, water's binding among O on Ru and CO's barrier to burning among O on Rh (with 0.44 of a layer, against the measured 0.5), and the mean absolute error was 0.18 eV (20% of the mean size) in rev-vdW-DF2, 0.33 (37%) in r²SCAN+rVV10, 0.18 (21%) in optB88-vdW and 0.27 (30%) in RPBE. These are too few for a pass.", "A lower arrangement may exist. A fragment that is no step's reactant has seldom had such a start.", "Of 161 random states and tops on covered faces, a search twice as long from another seed found one lower by over 0.1 eV for 29 (18%), by 1.12 eV at most, and only a higher one for 25. It found one for 1 of the 2 that had none.", "In 14 random cases with no spin in the narrower cells, VASP's r²SCAN+rVV10 gave the saddles' heights over their two ends within 0.008 eV of this program's on average (1.0% of their mean size), and 0.04 eV at worst."], "outcome": "The top is a saddle that was converged on DFT's forces, with a negative curvature along its mode. DFT relaxations from its two sides gave the structures before and after it. Those could stop at 0.05 eV/Å, so either may be a shelf and no true minimum.", "top_above_the_reactants_eV": {"covered": {"rev-vdW-DF2": 0.52, "r²SCAN+rVV10": 0.41, "optB88-vdW": 0.62, "RPBE": 0.63, "range": "0.22 eV, 40% of their mean size (0.21 eV without RPBE)"}, "clean": {"rev-vdW-DF2": 0.32, "r²SCAN+rVV10": 0.22, "optB88-vdW": 0.37, "RPBE": 0.37}}, "top_above_the_free_molecule_eV": {"covered": {"rev-vdW-DF2": -0.16, "r²SCAN+rVV10": -0.24, "optB88-vdW": -0.21, "RPBE": 0.93, "range": "1.17 eV, 304% of their mean size (0.08 eV without RPBE)", "signs": "differ, but only by RPBE's"}, "clean": {"rev-vdW-DF2": -0.2, "r²SCAN+rVV10": -0.28, "optB88-vdW": -0.26, "RPBE": 0.66}}, "top_above_the_products_eV": {"covered": {"rev-vdW-DF2": 1.52, "r²SCAN+rVV10": 1.75, "optB88-vdW": 1.42, "RPBE": 1.48, "range": "0.33 eV, 21% of their mean size (0.33 eV without RPBE)"}}, "reaction_energy_eV": {"covered": {"rev-vdW-DF2": -0.99, "r²SCAN+rVV10": -1.34, "optB88-vdW": -0.8, "RPBE": -0.85, "range": "0.54 eV, 54% of their mean size (0.54 eV without RPBE)", "signs": "agree"}}, "rise_of_the_top_from_the_clean_face_eV": {"rev-vdW-DF2": 0.04, "r²SCAN+rVV10": 0.04, "optB88-vdW": 0.05, "RPBE": 0.28, "range": "0.24 eV, 234% of their mean size (0.01 eV without RPBE)", "signs": "agree"}, "rates": {"about": "By transition-state theory, at kT/h over the highest in free energy of the top and the two sides, with no tunnelling, diffusion or count of equivalent paths. Where two fragments meet, a constant is per site, and is to be multiplied by both coverages. The adsorbate's atoms vibrate harmonically on a rigid slab, with imaginary modes and those under 50 cm⁻¹ raised to that, which understates the entropy of what is loosely bound. They leave out the layer's own vibrations and the entropy of its arrangements.", "°C": [200, 300, 400], "forward": {"rev-vdW-DF2_zero_point_change_to_the_top_eV": -0.09, "rev-vdW-DF2_prefactor_over_the_top_at_300_°C_per_s": "3.2e+12", "log10_rate_constant_per_s": {"rev-vdW-DF2": [7.8, 8.6, 9.2], "r²SCAN+rVV10": [9.1, 9.7, 10.1], "optB88-vdW": [6.7, 7.8, 8.5], "RPBE": [6.6, 7.7, 8.4], "range": [2.5, 2.0, 1.7], "range_without_RPBE": [2.4, 1.9, 1.6]}}, "backward": {"rev-vdW-DF2_zero_point_change_to_the_top_eV": -0.05, "rev-vdW-DF2_prefactor_over_the_top_at_300_°C_per_s": "4.2e+13", "log10_rate_constant_per_s": {"rev-vdW-DF2": [-2.0, 0.7, 2.7], "r²SCAN+rVV10": [-4.5, -1.3, 1.0], "optB88-vdW": [-1.0, 1.6, 3.4], "RPBE": [-1.6, 1.1, 3.0], "range": [3.5, 2.9, 2.4], "range_without_RPBE": [3.5, 2.9, 2.4]}}, "from_the_gas": {"about": "Of an ideal gas that is trapped at every collision, and then either leaves or takes this step, on 15 sites a nm². It assumes a free way to where the path begins, which may be a ready hole in the layer, so the real chance may be orders of magnitude lower.", "collisions_per_site_and_s_at_10_Pa": [8400.0, 7600.0, 7000.0], "log10_chance_per_collision_if_the_way_in_is_free": {"rev-vdW-DF2": [-2.1, -2.3, -2.5], "r²SCAN+rVV10": [-1.3, -1.7, -1.9], "optB88-vdW": [-1.6, -1.9, -2.1], "RPBE": [-13.8, -12.0, -10.7], "range": [12.5, 10.3, 8.8], "range_without_RPBE": [0.8, 0.6, 0.6]}}}, "in_rev-vdW-DF2": {"apart": {"Si3H8*": "it lies clear of the slab", "H*": "H to 1 Co and 1 Si", "SiH3SiH2SiH2*": "Si to 1 Co and 2 Si"}, "along_the_path": {"before": {"eV_against_the_top_on_the_structures_mesh": -0.53, "parting_Si8–H10_Å": 1.5, "bonded": "it lies clear of the slab"}, "top": {"eV_against_the_top_on_the_structures_mesh": 0.0, "parting_Si8–H10_Å": 1.62, "bonded": "no bond to the slab"}, "after": {"eV_against_the_top_on_the_structures_mesh": -0.96, "parting_Si8–H10_Å": 2.59, "bonded": "Si to 1 Si; H to 1 Co"}}, "at_the_top": {"bonds_to_the_slab_Å": "none, and the nearest contact is 1.95 Å", "own_bonds_Å": {"Si1–H2": 1.5, "Si1–H3": 1.5, "Si1–H4": 1.5, "Si1–Si5": 2.35, "Si5–H6": 1.5, "Si5–H7": 1.51, "Si5–Si8": 2.36, "Si8–H9": 1.5, "Si8–H10": 1.62, "Si8–H11": 1.5}, "bader_charge_e": -0.12, "bader_charges_e": {"Si1": 1.96, "Si5": 1.33, "Si8": 1.66}, "work_function_eV": {"the_layer_alone": 4.18, "with_it": 4.14}, "wavenumbers_cm-1": "217i 27 39 46 65 80 92 113 205 343 375 423 442 460 528 534 628 666 787 798 833 861 891 896 909 1136 2074 2106 2119 2120 2129 2131 2140", "to_the_nearest_spectators_Å": ["H11–H(l) 2.65"], "structure_Å": "Si1 0.00 0.00 3.50; H2 -1.08 0.12 2.47; H3 -0.61 0.20 4.85; H4 0.57 -1.38 3.45; Si5 1.70 1.60 3.23; H6 2.76 1.18 2.27; H7 2.36 1.77 4.58; Si8 0.86 3.73 2.66; H9 -0.54 3.90 3.17; H10 0.65 4.25 1.14; H11 1.73 4.82 3.20; H(l) 3.79 6.33 2.53"}}, "notes": ["Some of the clean face's values are from a cell of another width.", "On the clean face, the saddle's mode hardly changes the reacting Si–H distance, so it's mainly another motion, such as a turn, a slide or an approach to the slab.", "In RPBE the reactant lies above the free molecule at this structure, so barriers and rates from that state mean little there."], "doubts": ["Some of these results are doubtful; see the notes after them."], "notes_on_the_results": {"doubts": ["In rev-vdW-DF2 1 of 4 starts of SiH3SiH2SiH2* didn't stay as they were. The lowest of those became SiH3SiH2* + SiH2*, 0.07 eV below the given state, which may be short-lived."]}, "run_times": ["a search for a fragment's layers with the learned potential PET-MAD (274 atoms): 5,647 s on 16 vCPUs (AMD EPYC).", "anneals by molecular dynamics, and relaxations with a learned potential, and not DFT (170 atoms): 119 s on one shared H100.", "relaxations with a learned potential, and not DFT (170 atoms): 2 s on one shared H100.", "rev-vdW-DF2 relaxation of a slab in our DFT code, 5 runs (170 atoms): 358 to 687 s each on 16 vCPUs (AMD EPYC).", "rev-vdW-DF2 single point on a slab in our DFT code, with a search for lower electronic states, 4 runs (170 to 181 atoms): 105 to 1,217 s each on 16 vCPUs (AMD EPYC, Intel Xeon).", "a search for a fragment's poses with the learned potential PET-MAD (155 atoms): 873 s on 16 vCPUs (AMD EPYC).", "a search for a step's saddles with the learned potential PET-MAD, 2 runs (155 to 181 atoms): 2,977 to 5,472 s each on 16 vCPUs (Intel Xeon).", "a search for a fragment's poses among spectators with the learned potential PET-MAD (181 atoms): 543 s on 16 vCPUs (AMD EPYC).", "rev-vdW-DF2 search for a saddle and its ends in our DFT code, with the learned potential PET-MAD choosing the steps (181 atoms): 1,704 s on 16 vCPUs (AMD EPYC).", "r²SCAN+rVV10 single point on a slab in our DFT code, with a search for lower electronic states, 2 runs (170 to 181 atoms): 313 to 758 s each on 16 vCPUs (AMD EPYC, Intel Xeon).", "optB88-vdW single point on a slab in our DFT code, with a search for lower electronic states, 2 runs (170 to 181 atoms): 206 to 367 s each on 16 vCPUs (Intel Xeon).", "RPBE single point on a slab in our DFT code, with a search for lower electronic states, 2 runs (170 to 181 atoms): 87 to 94 s each on 16 vCPUs (AMD EPYC).", "rev-vdW-DF2 force constants of an adsorbate by finite differences in our DFT code, 2 runs (181 atoms): 1,552 to 2,674 s each on 16 vCPUs (Intel Xeon)."]}